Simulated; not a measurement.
{"formula": "Fr2RbEuCl6", "space_group": "R-3m", "property": "magnetic ground state among collinear orders", "method": {"name": "r²SCAN+rVV10", "program": "dft", "known_error": "On compounds whose moments are Eu's in our tests, it told rightly whether a magnet has a net moment or is an antiferromagnet in 40 of 65, gave a net moment to 25 of the 51 antiferromagnets, and gave moments to all 6 that have no magnetic order."}, "notes": ["The moments are spins alone, and a site's is that within a sphere whose radius is about 0.4 of its atom's shortest bond.", "The values with spin–orbit coupling rest on a further run, with no atom moved and the spins started along c. All the others leave it out.", "Nearly all the compounds of Fr from which the hull is built are copies of like elements' compounds, so a missing competing phase is likelier than usual.", "r²SCAN puts Eu's filled 4f levels too high, which narrows the gap of a compound of divalent Eu or closes it, and its volume can be 5% too small. It also binds trivalent Eu too weakly, by about 0.6 eV for each Eu atom beyond its usual error, in our test against measurement.", "Beside the open 4f shell of trivalent Ce, Eu or Yb, the gap in r²SCAN+rVV10 usually opens at the 4f levels, and was 4 to 8 times too narrow in our tests on five oxides."], "caution": "Some of these results are doubtful; see the notes after them.", "structure": {"cell": {"a": 7.855, "c": 21.298}, "sites": [["Fr", "6c", 0, 0, 0.2326], ["Rb", "3a", 0, 0, 0], ["Eu", "3b", 0, 0, 0.5], ["Cl", "18h", 0.1632, 0.8368, 0.5698]], "relaxed_in": "r²SCAN+rVV10", "starting_structure": "a guess, made by putting other elements into another crystal's structure, with its cell estimated from like compounds, by learned potentials and a fit to DFT's volumes"}, "values": {"magnetic_order": "ferromagnetic", "kind_of_order_is_decided_in_this_method": false, "net_moment_μB_per_formula_unit": 6.0, "magnetisation_T": 0.18, "site_moments_μB": {"Eu": 6.1, "Cl": -0.03}, "with_spin_orbit": {"sizes_of_spin_moments_μB": {"Eu": 6.07}, "net_spin_moment_μB_per_formula_unit": 5.98}, "without_it_on_the_same_k_points": {"sizes_of_spin_moments_μB": {"Eu": 6.1}, "net_spin_moment_μB_per_formula_unit": 6.0}, "list_of_orders_from_another_structure_or_filling": [{"order": "parallel spins", "energy_meV_per_magnetic_atom": 0}, {"order": "spins opposed in none of the Eu–Eu pairs at 7.86 Å and all at 8.42 Å", "energy_meV_per_magnetic_atom": 0.0}, {"order": "spins opposed in 2/3 of the Eu–Eu pairs at 7.86 Å and 1/3 at 8.42 Å", "energy_meV_per_magnetic_atom": 0.1}, {"order": "spins opposed in 2/3 of the Eu–Eu pairs at 7.86 Å and 2/3 at 8.42 Å", "energy_meV_per_magnetic_atom": 0.3}]}, "ground_state": {"method": "r²SCAN+rVV10", "program": "dft", "energy_above_hull_meV_per_atom": 32}, "notes_on_the_results": {"notes": ["By their coarse meshes of k-points, the list's energies can be several meV off.", "The runs in the list of orders had another structure, spin state or filling of the orbitals than the ground state, so their energies don't measure the coupling of its spins.", "The crystal's relaxation began in space group Fm-3m with 10 atoms in the primitive cell, and didn't keep that symmetry.", "Its Eu has a moment of about 6 μB, which marks it as trivalent, or nearly so. The real trivalent ion has no moment in its ground state, since its orbital moment, which is left out here, cancels its spin. r²SCAN+rVV10 also puts its one empty majority-spin 4f level at or just above the Fermi level, which closes any real gap or makes it far too narrow.", "The magnetic order is undecided, since the lowest states are too close to rank with confidence. One of them has opposed spins and no net moment, and the values are for another. The spins lie 7.9 Å or more apart and hardly couple, so they would be paramagnetic at all but the lowest temperatures.", "This is the lowest state found from 11 collinear starts. The list's distances and energies, per Eu, are from rougher runs with fewer k-points, on one structure close to the final one. With the two compared states relaxed and with the full k-points, the best other state lies within 0.1 meV per Eu of it. The gap depends on the order: in r²SCAN+rVV10 and on the same k-points, another state, with opposed spins and no net moment, has a gap that is 0.08 eV wider.", "The starting structure's symmetry leaves electrons in a partly filled degenerate level, so strains that split it were tried too, and led to this state.", "Parallel spins gain 287 meV per Eu on leaving the crystal's symmetry, under which the electrons share a degenerate level's orbitals equally. That comes from filling some of those orbitals rather than others, together with the distortion, and mostly from the filling if the atoms hardly move.", "Spin–orbit coupling, which the search of orders leaves out, splits an f shell's levels by itself, so the real crystal may gain nothing by distorting."]}}